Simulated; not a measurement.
{"formula": "Ca4YO(BO3)3", "space_group": "Cm", "property": "Seebeck coefficient against doping and temperature", "of": {"carriers": "electrons"}, "method": {"name": "Boltzmann equation at a constant relaxation time, on r²SCAN's bands with spin–orbit coupling", "program": "The DFT code and BoltzTraP2 26.3.1", "known_error": "In our only tests with gaps over 1 eV in r²SCAN, on three oxides and TiCoSb, whose gaps reach 2.2 eV, it fell short of all 14 measured coefficients, typically by a third."}, "notes": ["BoltzTraP2 interpolated the bands from 137 k-points that symmetry leaves distinct, and misses further points near the edges by about 1 meV.", "Each mass is that of one parabolic band with as many electrons and the same conductivity or Seebeck coefficient.", "The values without an axis are for grains of all orientations side by side. In so low a symmetry the axes are the conductivity's principal ones, which are found anew at each doping and temperature.", "While one sign of carrier conducts, the coefficient depends on how the relaxation time changes with energy, and not on its length. The second set of values has scattering in proportion to the density of states, which in doped crystals missed measurements by more, nearly always falling short, and sometimes had the wrong sign.", "Doping only moves the Fermi level in the static crystal's bands, which is crude at 10²¹ per cm³. Phonon drag and polarons are left out, and whether the crystal can be so doped or so heated isn't calculated.", "The remaining notes are on the crystal's structure and ground state.", "The gap in r²SCAN is typically 20 to 30% too narrow, by our tests."], "values": {"net_doping_per_cm3": [1e+18, 1e+19, 1e+20, 1e+21], "seebeck_coefficient_microvolt_per_K": {"300 K": [-449, -256, -100, -33], "600 K": [-556, -360, -182, -58], "900 K": [-621, -424, -235, -79]}, "seebeck_coefficient_with_scattering_by_density_of_states_microvolt_per_K": {"300 K": [-389, -199, -47, -36], "600 K": [-480, -284, -105, -58], "900 K": [-544, -347, -162, -76]}, "seebeck_coefficient_by_axis_microvolt_per_K": {"best conducting": {"300 K": [-456, -263, -111, -43], "600 K": [-576, -381, -204, -73], "900 K": [-647, -450, -261, -94]}, "second": {"300 K": [-447, -254, -95, 2], "600 K": [-540, -344, -160, -4], "900 K": [-588, -391, -198, -15]}, "third": {"300 K": [-433, -239, -72, 8], "600 K": [-512, -315, -127, 9], "900 K": [-558, -361, -167, -6]}}, "conductivity_over_relaxation_time_1e18_per_ohm_m_s": {"300 K": [0.04, 0.4, 3.5, 21], "600 K": [0.034, 0.33, 3.1, 20], "900 K": [0.028, 0.28, 2.6, 19]}, "conductivity_over_relaxation_time_by_axis_1e18_per_ohm_m_s": {"best conducting": {"300 K": [0.06, 0.6, 5.7, 48], "600 K": [0.056, 0.56, 5.4, 47], "900 K": [0.053, 0.52, 5.1, 46]}, "second": {"300 K": [0.036, 0.36, 3.2, 11], "600 K": [0.029, 0.29, 2.5, 9.5], "900 K": [0.022, 0.22, 1.9, 8.3]}, "third": {"300 K": [0.024, 0.23, 1.7, 2.7], "600 K": [0.016, 0.16, 1.2, 2.6], "900 K": [0.01, 0.1, 0.85, 2.4]}}, "fermi_level_above_the_conduction_band_bottom_eV": {"300 K": [-0.07, 0.0, 0.1, 0.31], "600 K": [-0.2, -0.08, 0.06, 0.3], "900 K": [-0.37, -0.19, 0.01, 0.3]}, "conductivity_mass_in_electron_masses": {"300 K": [0.7, 0.71, 0.8, 1.4], "600 K": [0.83, 0.84, 0.92, 1.4], "900 K": [1.0, 1.0, 1.1, 1.5]}, "seebeck_mass_in_electron_masses": {"300 K": [0.71, 0.71, 0.77, 1.1], "600 K": [0.81, 0.82, 0.88, 0.99], "900 K": [0.9, 0.9, 0.93, 0.91]}, "highest_power_factor_over_relaxation_time_1e10_W_per_m_K2_s": {"300 K": 3.7, "600 K": 11, "900 K": 18}, "doping_at_that_power_factor_per_cm3": {"300 K": 5e+20, "600 K": 3e+20, "900 K": 3e+20}, "seebeck_coefficient_at_that_power_factor_microvolt_per_K": {"300 K": -56, "600 K": -124, "900 K": -154}, "with_a_coefficient_of_at_least_100_microvolt_per_K": {"highest_power_factor_over_relaxation_time_1e10_W_per_m_K2_s": {"300 K": 3.6}, "doping_at_that_power_factor_per_cm3": {"300 K": 6e+19}, "seebeck_coefficient_at_that_power_factor_microvolt_per_K": {"300 K": -129}}, "gap_of_these_bands_eV": 5.14}, "structure": {"cell": {"a": 8.056, "b": 15.989, "c": 3.524, "beta": 101.22}, "sites": [["Ca", "4b", 0, 0.1121, 0], ["Ca", "4b", 0.1206, 0.317, 0.326], ["Y", "2a", 0.3615, 0, 0.6756], ["B", "2a", 0.7316, 0, 0.3722], ["B", "4b", 0.3081, 0.194, 0.7538], ["O", "2a", 0.1898, 0, 0.0958], ["O", "2a", 0.557, 0, 0.2762], ["O", "4b", 0.1494, 0.1729, 0.5569], ["O", "4b", 0.3179, 0.4254, 0.4201], ["O", "4b", 0.3297, 0.2684, 0.9514], ["O", "4b", 0.4442, 0.1411, 0.7492]], "relaxed_in": "r²SCAN", "starting_structure": "a calculated one from the Materials Project"}, "ground_state": {"method": "r²SCAN", "program": "dft", "energy_above_hull_meV_per_atom": 2, "magnetic_order": "none"}, "notes_on_the_results": {"notes": ["The bands have a gap of 5.14 eV, against a gap of 5.14 eV without spin–orbit coupling.", "Within 0.3 eV of their bottom, the conduction bands have minima at Γ (one valley).", "The highest power factor is sought among the dopings of 10¹⁷ to 10²¹ per cm³ that give the coefficient the carriers' own sign, and leave the Fermi level within 0.5 eV of the gap. At 300 K its coefficient is under 100 μV/K in size, so the carriers' own conduction of heat would leave a poor thermoelectric."]}, "run_times": {"this_property": ["r²SCAN+SOC single point with band energies, 3 runs (18 atoms, 48 k-points): from 19 s (bands at 12 k-points) to 54 s (bands at 93 k-points) on 16 vCPUs (AMD EPYC), summing to 1.9 min.", "BoltzTraP2, band interpolation and Boltzmann transport (18 atoms, 26 bands, 137 irreducible k-points): 8 s on 4 vCPUs (AMD EPYC).", "BoltzTraP2, band interpolation and search for valleys (18 atoms, 26 bands, 137 irreducible k-points): 4 s on 4 vCPUs (AMD EPYC).", "Together these used 31 vCPU-minutes."]}}